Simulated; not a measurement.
{"formula": "NaCdZnF6", "space_group": "P4_2nm", "property": "band gap", "method": {"name": "HSE06, without phonons or spin–orbit coupling", "program": "dft", "known_error": "In our tests HSE06 and r²SCAN disagreed on which magnets are half-metals, as on Co₂MnSi and Co₂FeSi, and we have no test of one spin's gap against measurement."}, "notes": ["HSE06 exaggerates a metal's splitting of the spins, and can make a half-metal of one that really has no such gap, or no moments.", "The calculation keeps the crystal's symmetry, so it could miss a gap that needs orbitals or charges to order, or atoms to pair.", "The remaining notes are on the crystal's structure and ground state.", "Without a U, r²SCAN can turn an insulating oxide or halide with moments into a metal.", "r²SCAN can give a metal moments that are too large, or that the real one lacks, and can choose the wrong order."], "caution": "The crystal's structure or ground state is in some doubt; see the notes after the results.", "structure": {"cell": {"a": 4.916, "c": 9.891}, "sites": [["Na", "2a", 0, 0, 0], ["Cd", "2a", 0, 0, 0.3327], ["Zn", "2a", 0, 0, 0.6659], ["F", "4c", 0.184, 0.184, 0.5144], ["F", "4c", 0.1915, 0.1915, 0.8127], ["F", "4c", 0.2216, 0.2216, 0.1734]], "relaxed_in": "r²SCAN", "starting_structure": "a calculated one from the Alexandria database"}, "values": {"band_gap_eV": 0.0, "gap_of_one_spin_eV": 6.99, "sizes_of_the_largest_moments_within_atomic_spheres_μB": {"Zn": 0.24, "F": 0.2}}, "ground_state": {"method": "r²SCAN", "program": "dft", "energy_above_hull_meV_per_atom": 42, "band_gap_eV": 0.0, "magnetic_order": "ferromagnetic", "kind_of_order_is_decided_in_this_method": false}, "notes_on_the_results": {"notes": ["The valence and conduction bands overlap, by at least 0.12 eV.", "It is a half-metal in HSE06: the majority spin has a gap of 6.99 eV, with the Fermi level about 0.6 eV above the gap's lower edge.", "In r²SCAN it is a half-metal too.", "The remaining notes are on the crystal's structure and ground state.", "The magnetic order is undecided, since the lowest states are too close to rank with confidence."]}, "run_times": {"this_property": ["HSE06 single point with band energies (18 atoms, 64 k-points, bands at 9 k-points, spin-polarised): 2.6 min on 16 vCPUs (Intel Xeon)."]}}